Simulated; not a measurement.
{"formula": "RhF3", "space_group": "R-3c", "property": "refractive index and optical absorption", "method": {"name": "r²SCAN by independent particles, moved to HSE06's gap, without excitons, local fields, phonons or spin–orbit coupling", "program": "dft", "known_error": "In our test on pyrite, in which so large a shift was set by d levels, this method put the edge of absorption over 1 eV too high."}, "notes": ["If this gap lies between the filled and the empty d levels of Rh, excitations within that shell can absorb light far below it.", "The onsets share the error of HSE06's gap. In our tests on 13 compounds of Ru, Rh or Os without moments, to which it gave under 2.3 eV, HSE06's gap was always wider than the measured one, by 0.35 eV on average.", "The remaining notes are on the crystal's structure and ground state.", "In our tests on compounds of Rh, Ir, Pd, Pt or Au with oxygen or a halogen, the gap in r²SCAN was typically 30 to 50% narrower than HSE06's, which may itself be too wide."], "caution": "Some of these results are doubtful; see the notes after them.", "values": {"refractive_index_at_long_wavelengths": 2.07, "electronic_permittivity": 4.29, "refractive_index_at_589_nm": 2.2, "refractive_index_at_589_nm_by_polarisation": {"across c": 2.17, "along c": 2.25}, "birefringence_at_long_wavelengths": 0.059, "birefringence_at_589_nm": 0.076, "abbe_number": 10, "onset_of_direct_absorption_at_1_per_μm_eV": 3.3, "onset_above_band_gap_eV": 0.15, "onset_of_direct_absorption_at_10_per_μm_eV": 3.4, "direct_absorption_at_589_nm_per_μm": 0, "efficiency_of_an_ideal_solar_cell_0.5_μm_thick_by_direct_absorption_percent": 2.2}, "structure": {"cell": {"a": 4.883, "c": 13.605}, "sites": [["Rh", "6b", 0, 0, 0], ["F", "18e", 0.3343, 0, 0.25]], "relaxed_in": "r²SCAN", "starting_structure": "a measured one from the Crystallography Open Database"}, "ground_state": {"method": "r²SCAN", "program": "dft", "energy_above_hull_meV_per_atom": 0, "magnetic_order": "none"}, "notes_on_the_results": {"notes": ["The shift to HSE06's gap, of 1.75 eV, is probably set by d or f levels. It would then be false for the other transitions, and this spectrum far from the real one.", "Every transition is moved up by 1.75 eV, which makes the least direct gap 3.27 eV, as in HSE06. The band gap in HSE06 is 3.15 eV, and without phonons nothing is absorbed between the two.", "The transition across r²SCAN's least direct gap, at Γ, is forbidden or nearly so: its Kane energy 2|p|²/m is under 0.01 eV. No transition at that point up to 3.0 eV higher has a mean Kane energy of 1 eV.", "The polarisations' onsets lie close together: their spread, from where one reaches 1 per μm to where all do, is 0.02 eV.", "Up to 10 eV, the mean ε₂, smoothed, has peaks of 7.6 at 4.2 eV and 5.6 at 9.0 eV.", "Sunlight (AM1.5G) offers 1.2 mA/cm² above the band gap of 3.15 eV, of which a film 500 nm thick on a mirror, with no reflection at its front, absorbs 0.8. With only the radiative loss of a perfect absorber with that gap, a film's efficiency would be 2.2%. That is as uncertain as the absorption near the edge.", "The shift exceeds the gap that it corrects, so the strength of the absorption near the edge is uncertain."]}, "run_times": {"this_property": ["HSE06 single point with band energies (8 atoms, 196 k-points, bands at 3 k-points): 36 s on 16 vCPUs (AMD EPYC).", "r²SCAN single point with independent-particle optics, 2 runs (8 atoms, 200 k-points): 6 s (1 k-point for the optics, 22 empty bands) and 5.9 min (33 empty bands) on 4 vCPUs.", "Together these used 34 vCPU-minutes."]}}